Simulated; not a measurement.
{"formula": "WHCl6", "space_group": "P-1", "property": "refractive index and optical absorption", "method": {"name": "r²SCAN+U+rVV10 by independent particles, moved to HSE06's gap, without excitons, local fields, phonons or spin–orbit coupling", "program": "dft", "known_error": "We have no test on magnets, and in our tests on 54 other crystals with direct gaps over 1.2 eV, it missed the refractive index measured below the gap by 3% on average."}, "notes": ["In a magnet one shift for all transitions is crude, and those within an ion's own shell, which colour many such crystals, are missing. Local fields would lower the index and the absorption most for light polarised perpendicular to its chains. If p, d or f levels of W form a band edge, spin–orbit coupling mixes them, which can brighten a weak or forbidden transition, though not one that parity forbids, and can shrink the spread between polarisations.", "Spin–orbit coupling, which is left out, may change the gap and this spectrum.", "The onsets share the error of HSE06's gap. In our one test on a magnet of a 4d or 5d metal HSE06's gap was about 2 eV wider than the measured one, and in 44 magnetic insulators of 3d metals it missed by 0.7 eV on average.", "The remaining notes are on the crystal's structure and ground state.", "The magnetic orders were compared without spin–orbit coupling, which is strong on W, and can change which is lowest.", "r²SCAN+U+rVV10 can choose the wrong magnetic order, or give one to a crystal that really has none.", "A U can give moments to a compound with one d electron that really has none, as it does the metal SrVO₃, and VO₂, whose ions really pair."], "caution": "Some of these results are doubtful; see the notes after them.", "values": {"refractive_index_at_long_wavelengths": 2.22, "electronic_permittivity": 4.95, "refractive_index_at_589_nm": 2.52, "refractive_index_at_589_nm_by_polarisation": {"at 30° from c": 2.16, "at 35° from b": 2.58, "at 60° from c": 2.78}, "birefringence_at_long_wavelengths": 0.335, "birefringence_at_589_nm": 0.622, "abbe_number": null, "onset_of_direct_absorption_at_1_per_μm_eV": 1.5, "onset_above_band_gap_eV": 0.19, "onset_of_direct_absorption_at_10_per_μm_eV": 2.54, "direct_absorption_at_589_nm_per_μm": 0.98, "efficiency_of_an_ideal_solar_cell_0.5_μm_thick_by_direct_absorption_percent": 22.6}, "structure": {"cell": {"a": 6.424, "b": 6.111, "c": 6.231, "alpha": 60.74, "beta": 62.11, "gamma": 64.76}, "sites": [["W", "1a", 0, 0, 0], ["H", "1d", 0.5, 0, 0], ["Cl", "2i", 0.2367, 0.2434, 0.609], ["Cl", "2i", 0.2355, 0.6297, 0.9128], ["Cl", "2i", 0.2615, 0.9297, 0.2219]], "relaxed_in": "r²SCAN+U+rVV10 (U = 3 eV on W)", "starting_structure": "a calculated one from the Alexandria database"}, "ground_state": {"method": "r²SCAN+U+rVV10", "program": "dft", "energy_above_hull_meV_per_atom": 33, "magnetic_order": "antiferromagnetic"}, "notes_on_the_results": {"notes": ["The least direct gap is 1.40 eV, as in HSE06. The band gap in HSE06 is 1.31 eV, and without phonons nothing is absorbed between the two.", "The transition across r²SCAN+U+rVV10's least direct gap is forbidden or nearly so: its Kane energy 2|p|²/m is under 0.01 eV. No transition at that point up to 3.0 eV higher has a mean Kane energy of 1 eV.", "Some polarisation reaches 1 per μm at 1.44 eV, and each has done so by 2.18 eV. But they don't all reach it at once until 2.36 eV.", "Up to 8 eV, the mean ε₂, smoothed by 0.1 eV, has peaks of 0.46 at 1.7 eV, 4.9 at 3.3 eV, 1.6 at 5.5 eV and 2.4 at 6.4 eV.", "Light of 589 nm lies above the direct gap, so the index there is the real part of a complex one, which we haven't tested and which can change fast with the wavelength. The mean index rises by 0.5217 from 656 to 486 nm, for an Abbe number of 2.9, which doesn't count, since the crystal absorbs at or near those wavelengths.", "Sunlight (AM1.5G) offers 35.7 mA/cm² above the band gap of 1.31 eV, of which a film 500 nm thick on a mirror, with no reflection at its front, absorbs 24.6 by direct transitions. With only the radiative loss of a perfect absorber with that gap, a film's efficiency would be 22.6%.", "The remaining notes are on the crystal's structure and ground state.", "The gap in r²SCAN+U+rVV10 may be too narrow, but a U on Mo or W can also open a gap in a crystal that is really a metal."]}, "run_times": {"this_property": ["HSE06 single point with band energies, 2 runs (16 atoms, 24 k-points, bands at 6 k-points, spin-polarised): 44 to 63 s each on 16 vCPUs (Intel Xeon).", "PBEsol+U single point, 2 runs (16 atoms, 12 k-points, spin-polarised): 9 to 12 s each on 4 vCPUs (Intel Xeon).", "PBEsol+U search for the lowest filling of the orbitals (16 atoms, 12 k-points, spin-polarised, light settings): 74 s on 4 vCPUs (Intel Xeon).", "r²SCAN+U+rVV10 single point with independent-particle optics (16 atoms, 108 k-points, 135 bands, k·p interpolation between the k-points, spin-polarised): 87 s on 16 vCPUs (Intel Xeon).", "r²SCAN+U+rVV10 single point with independent-particle optics (16 atoms, 108 k-points, 1 k-point for the optics, 34 empty bands, spin-polarised): 55 s on 16 vCPUs (Intel Xeon).", "Together these used 73 vCPU-minutes."]}}